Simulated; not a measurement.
{"formula": "CeIn3Br6", "space_group": "P2_1/c", "property": "magnetic ground state among collinear orders", "method": {"name": "r²SCAN+U (U = 1 eV on Ce)", "program": "dft", "known_error": "On oxides and halides of Ce and uranium we have tested it on only two measured magnets, which are too few to give its error."}, "notes": ["The moments are spins alone, and a site's is that within a sphere whose radius is about 0.4 of its atom's shortest bond.", "This is the lowest state found from seven collinear starts.", "The electrons with a U may settle in several states, and this is the lowest that a search found in this cell. The moment on Ce is the spin alone, without the orbital moment, which opposes the spin and is usually larger.", "In our tests on UO₂, CeO₂ and CeF₃, the gap in r²SCAN+U was about 1 to 3 eV too narrow (against the measured gaps in Chen and Kaltsoyannis, J. Phys. Chem. C 126, 11426, 2022; Lukens et al., Chemical Science, 2023; and Itoh et al., Journal of Luminescence, 2009)."], "caution": "Some of these results are doubtful; see the notes after them.", "structure": {"cell": {"a": 7.631, "b": 8.746, "c": 12.91, "beta": 120.7}, "sites": [["Ce", "2a", 0, 0, 0], ["In", "2d", 0.5, 0, 0.5], ["In", "4e", 0.3036, 0.0843, 0.7695], ["Br", "4e", 0.0818, 0.0684, 0.2426], ["Br", "4e", 0.2375, 0.7185, 0.0831], ["Br", "4e", 0.3691, 0.1607, 0.0446]], "relaxed_in": "r²SCAN+U (U = 1 eV on Ce)", "starting_structure": "a calculated one from the Alexandria database"}, "values": {"magnetic_order": "ferromagnetic", "kind_of_order_is_decided_in_this_method": false, "net_moment_μB_per_formula_unit": 1.0, "magnetisation_T": 0.031, "site_moments_μB": {"Ce": 1.01}}, "ground_state": {"method": "r²SCAN+U", "program": "dft", "energy_above_hull_meV_per_atom": 35}, "notes_on_the_results": {"notes": ["The magnetic order is undecided, since the lowest states are too close to rank with confidence. One of them has opposed spins and no net moment, and the values are for another. The spins lie 7.6 Å or more apart and hardly couple, so they would be paramagnetic at all but the lowest temperatures."]}}